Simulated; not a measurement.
{"layers_of": "MeCp", "formula": "C6H7", "series": "Only the coverage changes.", "abbreviations": {"MeCp": "methylcyclopentadienyl, C6H7"}, "face": "Al₃Sc(111)", "about": "Part of a network of reactions for the thermal atomic layer deposition of Al3Sc on itself. The slab was cut from the crystal at rev-vdW-DF2's lattice (a = 4.094 Å), and is 7.3 Å thick, with its lowest 50% of atoms held and Al and Sc outermost. In rev-vdW-DF2 it had the lowest surface energy of 9 endings of 5 low-index faces that aren't polar, each in its smallest cell, at chemical potentials midway between those of the film's equilibria with its two neighbouring solids. In rev-vdW-DF2's tests of this slab with Cl, CO and an adatom, a finer k-mesh than the energies' moved an energy of adsorption by up to 0.03 eV (2.3%), a wider cell (where the site was the same) by 0.04 eV (2.8%), and more held layers by 0.11 eV (7.6%), where the percentages are of those energies' mean size.", "method": "Plane-wave PAW DFT in our DFT code. rev-vdW-DF2 made the structures and vibrations, from starts that learned potentials proposed, and r²SCAN+rVV10, optB88-vdW and RPBE are single points on those structures. optB88-vdW is close kin to rev-vdW-DF2, so their agreement shows little. RPBE has no dispersion, so it binds large fragments too weakly, to the slab and to each other. A star marks what is adsorbed. Energies are electronic, with no zero-point energy unless they say so. PET-MAD ran with D3 dispersion. The slab is Al84Sc28, with its lowest 56 atoms held, in a cell of 2.03 nm² by 27.5 Å, with a dipole correction. Its k-mesh is 2×2 shifted for structures and 2×2 shifted for energies, which are extrapolated from a Gaussian smearing of 0.2 eV. Each energy had a search for lower electronic states. rev-vdW-DF2's also tested for a magnet, and the other methods have spin only where it found one. Each layer is the lowest that was found with every copy whole and touching the slab, and with no atom of the slab over about 1.8 Å from its site. It has to repeat with the cell, so an order that doesn't fit is missed. Copies may not come within bonding distance, of about 1.25 single bonds, except by metal, Si or B atoms, or as bare P. Nothing here tests a layer against breaking up, or against a compound of the film. The cell holds only a few copies, and some counts can't pack evenly in it. So where the binding jumps, and by how much, depends on the cell as well as on the ligand. ", "known_errors": ["Against 9 binding energies of H, O and small molecules on Ru, Rh and Ir, derived from measurements, the mean absolute error was 0.33 eV (29% of the mean size) in rev-vdW-DF2, 0.49 (43%) in r²SCAN+rVV10, 0.33 (29%) in optB88-vdW and 0.29 (25%) in RPBE. In rev-vdW-DF2, all of them were too strong. RPBE's error is mostly that of NH₃ and two alkanes, which it binds too weakly or not at all. In rev-vdW-DF2, 7 differences between them of over 0.2 eV (0.61 on average) were 25% off, and 100% had the right sign. So rev-vdW-DF2 missed our pass mark (0.2 eV and 25%, with differences under 50% off and 85% right in sign). Trends between faces are barely tested. No measured case had a halogen, a precursor or a large ligand, or was on Mo or a compound.", "Against the 7 densest layers seen in vacuum on Ru and Rh, the mean absolute error was 0.10 of a layer (17% of the mean size) in rev-vdW-DF2, 0.14 (23%) in r²SCAN+rVV10, 0.10 (17%) in optB88-vdW and 0.08 (14%) in RPBE. Ours end where one more molecule binds by under 30 kT, partly at assumed temperatures, and Cl's and Br's were 56% and 31% too dense in rev-vdW-DF2, though slow sticking may limit the measured ones. Against 2 measured falls of binding with coverage on Ru, the mean absolute error was 0.18 eV (41% of the mean size) in rev-vdW-DF2, 0.15 (34%) in r²SCAN+rVV10, 0.18 (40%) in optB88-vdW and 0.07 (16%) in RPBE. So rev-vdW-DF2 met our pass mark (20% in the layers, and 0.2 eV and 50% in the falls). No measured case was of a large ligand, or on Mo or a compound.", "For 42 random fragments and faces, a search twice as long from another seed differed by 0.010 eV a copy on average over 216 counts (4% of their mean change with coverage), and 0.24 at worst, where no atom of the slab had moved by over 0.8 Å. Where one had, it was 0.037 eV a copy on average over 69 counts (11% of their mean change with coverage), and 0.23 at worst.", "In 54 random cases with no spin in the narrower cells, VASP's r²SCAN+rVV10 gave the changes in a copy's mean energy with coverage within 0.011 eV of this program's on average (2.4% of their mean size), and 0.05 eV at worst."], "search": "At each count the learned potential PET-MAD began 80 to 112 relaxations, of ordered and random arrangements and of changes to the lowest. Another learned potential also ranked the lowest, with short anneals. DFT relaxed up to 5 of each count, and a lower one may exist.", "reaction": "6 CH4(g) → (MeCp)* + 8.5 H2(g)", "how_to_read": "A further copy's energy is the mean for those added since the row before. Structures have z from the clean slab's highest atom, and leave out H. Distances between copies leave out H.", "clean_face_in_rev-vdW-DF2": {"sides_Å": [[15.32, 0.0], [-7.66, 13.27]], "repeats_of_its_smallest_cell": 7, "work_function_eV": 4.43, "highest_atoms_Å": "Sc -3.28 9.48 -0.19; Sc 2.19 11.38 -0.19; Sc 1.10 5.69 -0.19; Sc 6.57 7.58 -0.19; Sc -7.66 13.27 -0.19; Sc 5.47 1.90 -0.19; Sc 10.95 3.79 -0.19; Al 11.47 6.64 0.00; Al 1.62 8.54 0.00; Al 0.53 2.85 0.00; Al 6.00 4.75 0.00; Al 7.10 10.43 0.00; Al -2.75 12.33 0.00; Al 10.38 0.95 0.00; Al -1.08 7.60 0.00; Al 4.39 9.50 0.00; Al 3.30 3.81 0.00; Al 8.77 5.71 0.00; Al -5.46 11.39 0.00; Al 7.68 0.02 0.00; Al 13.15 1.92 0.00; Al -0.54 10.41 0.00; Al 4.93 12.30 0.00; Al 3.84 6.62 0.00; Al 9.31 8.51 0.00; Al 2.74 0.93 0.00; Al 8.22 2.83 0.00; Al -1.63 4.72 0.00"}, "layers": [{"copies": 1, "per_nm²": 0.5, "each_further_copy_eV": {"rev-vdW-DF2": 4.85, "r²SCAN+rVV10": 5.69, "optB88-vdW": 4.82, "RPBE": 6.65, "range": "1.83 eV, 33% of their mean size (0.87 eV without RPBE)", "signs": "agree"}, "in_rev-vdW-DF2": {"copies_by_their_bonds": {"C to 1 Sc (×5)": 1}, "bonds_to_the_slab_Å": {"C–Sc": "2.53 to 2.60"}, "mean_bader_charge_e": -0.6, "work_function_eV": 4.15, "largest_move_of_a_slab_atom_Å": 0.44, "structure_Å": "C 3.43 5.15 3.14; C 2.05 5.45 2.64; C 1.48 6.75 2.52; C 0.06 6.61 2.38; C -0.24 5.22 2.37; C 0.99 4.51 2.51"}}, {"copies": 2, "per_nm²": 1.0, "each_further_copy_eV": {"rev-vdW-DF2": 4.96, "r²SCAN+rVV10": 5.81, "optB88-vdW": 4.9, "RPBE": 6.79, "range": "1.89 eV, 34% of their mean size (0.91 eV without RPBE)", "signs": "agree"}, "mean_of_all_copies_eV": {"rev-vdW-DF2": 4.9, "r²SCAN+rVV10": 5.75, "optB88-vdW": 4.86, "RPBE": 6.72}, "in_rev-vdW-DF2": {"copies_by_their_bonds": {"C to 1 Sc (×5)": 2}, "bonds_to_the_slab_Å": {"C–Sc": "2.52 to 2.61"}, "to_the_nearest_other_copy_Å": "3.88", "mean_bader_charge_e": -0.61, "work_function_eV": 3.98, "largest_move_of_a_slab_atom_Å": 0.48, "structure_Å": "C 7.65 0.71 3.13; C 6.37 1.33 2.67; C 6.11 2.73 2.59; C 4.71 2.93 2.47; C 4.09 1.65 2.42; C 5.12 0.67 2.53; C 8.67 6.35 3.15; C 7.47 7.11 2.68; C 6.14 6.61 2.59; C 5.25 7.70 2.44; C 6.02 8.90 2.41; C 7.39 8.53 2.53"}}, {"copies": 3, "per_nm²": 1.5, "each_further_copy_eV": {"rev-vdW-DF2": 5.03, "r²SCAN+rVV10": 5.9, "optB88-vdW": 4.95, "RPBE": 6.91, "range": "1.96 eV, 34% of their mean size (0.95 eV without RPBE)", "signs": "agree"}, "mean_of_all_copies_eV": {"rev-vdW-DF2": 4.95, "r²SCAN+rVV10": 5.8, "optB88-vdW": 4.89, "RPBE": 6.78}, "in_rev-vdW-DF2": {"copies_by_their_bonds": {"C to 1 Sc (×5)": 3}, "bonds_to_the_slab_Å": {"C–Sc": "2.51 to 2.61"}, "to_the_nearest_other_copy_Å": "3.69 to 3.74", "mean_bader_charge_e": -0.62, "work_function_eV": 3.85, "largest_move_of_a_slab_atom_Å": 0.53, "structure_Å": "C -1.83 7.37 3.11; C -2.59 8.60 2.68; C -4.01 8.71 2.63; C -4.35 10.09 2.51; C -3.13 10.83 2.47; C -2.06 9.91 2.56; C 8.22 5.73 3.15; C 7.20 6.73 2.71; C 7.37 8.15 2.67; C 6.09 8.75 2.52; C 5.13 7.72 2.43; C 5.81 6.47 2.54; C 1.17 2.34 3.11; C 0.46 1.09 2.68; C -0.95 0.93 2.57; C -1.24 -0.46 2.50; C -0.01 -1.17 2.54; C 1.04 -0.21 2.64"}}, {"copies": 4, "per_nm²": 2.0, "each_further_copy_eV": {"rev-vdW-DF2": 5.23, "r²SCAN+rVV10": 6.11, "optB88-vdW": 5.11, "RPBE": 7.18, "range": "2.07 eV, 35% of their mean size (1.00 eV without RPBE)", "signs": "agree"}, "mean_of_all_copies_eV": {"rev-vdW-DF2": 5.02, "r²SCAN+rVV10": 5.88, "optB88-vdW": 4.94, "RPBE": 6.88}, "in_rev-vdW-DF2": {"copies_by_their_bonds": {"C to 1 Sc (×5)": 4}, "bonds_to_the_slab_Å": {"C–Sc": "2.50 to 2.65"}, "to_the_nearest_other_copy_Å": "3.62 to 3.65", "mean_bader_charge_e": -0.62, "work_function_eV": 3.78, "largest_move_of_a_slab_atom_Å": 0.6, "structure_Å": "C 4.52 8.86 3.20; C 5.72 8.09 2.75; C 7.06 8.57 2.66; C 7.92 7.46 2.50; C 7.13 6.28 2.44; C 5.77 6.68 2.59; C -0.70 2.70 3.14; C -0.47 1.28 2.72; C -1.48 0.29 2.55; C -0.85 -0.99 2.55; C 0.55 -0.80 2.67; C 0.78 0.61 2.76; C -1.19 7.70 3.12; C -2.29 8.64 2.72; C -2.19 10.05 2.67; C -3.50 10.60 2.62; C -4.42 9.52 2.60; C -3.67 8.31 2.65; C 7.95 1.96 3.21; C 6.53 1.88 2.76; C 5.61 2.97 2.68; C 4.30 2.45 2.52; C 4.40 1.03 2.48; C 5.77 0.69 2.59"}}, {"copies": 5, "per_nm²": 2.5, "mean_of_all_copies_eV": {"rev-vdW-DF2": 5.1, "r²SCAN+rVV10": 5.95, "optB88-vdW": 5.0, "RPBE": 7.0}, "in_rev-vdW-DF2": {"copies_by_their_bonds": {"C to 1 Sc (×5)": 5}, "bonds_to_the_slab_Å": {"C–Sc": "2.47 to 2.63"}, "to_the_nearest_other_copy_Å": "3.47 to 3.61", "mean_bader_charge_e": -0.64, "work_function_eV": 3.78, "largest_move_of_a_slab_atom_Å": 1.33, "structure_Å": "C 10.56 1.52 3.26; C 10.64 2.92 2.74; C 9.53 3.76 2.48; C 9.99 5.10 2.31; C 11.41 5.07 2.44; C 11.80 3.73 2.69; C -0.80 10.25 3.71; C -2.20 9.79 3.43; C -2.65 8.45 3.33; C -4.07 8.45 3.25; C -4.50 9.79 3.27; C -3.35 10.62 3.37; C 2.89 7.71 3.10; C 1.89 6.67 2.70; C 2.11 5.26 2.70; C 0.86 4.60 2.62; C -0.15 5.60 2.55; C 0.49 6.87 2.58; C 7.00 10.61 3.08; C 7.31 12.02 2.67; C 8.59 12.63 2.64; C 8.42 14.04 2.57; C 7.03 14.31 2.54; C 6.35 13.06 2.57; C 5.79 4.20 3.29; C 5.53 2.81 2.77; C 4.23 2.26 2.55; C 4.36 0.86 2.36; C 5.75 0.54 2.41; C 6.46 1.74 2.67"}}, {"copies": 6, "per_nm²": 3.0, "mean_of_all_copies_eV": {"rev-vdW-DF2": 5.24, "r²SCAN+rVV10": 6.08, "optB88-vdW": 5.13, "RPBE": 7.2}, "in_rev-vdW-DF2": {"copies_by_their_bonds": {"C to 1 Sc (×5)": 6}, "bonds_to_the_slab_Å": {"C–Sc": "2.46 to 2.63"}, "to_the_nearest_other_copy_Å": "3.32 to 3.48", "mean_bader_charge_e": -0.64, "work_function_eV": 3.78, "largest_move_of_a_slab_atom_Å": 1.46, "structure_Å": "C 12.34 2.23 3.40; C 11.37 3.20 2.81; C 10.01 2.92 2.52; C 9.35 4.16 2.25; C 10.31 5.19 2.33; C 11.56 4.59 2.65; C 3.20 6.21 3.22; C 1.82 5.90 2.72; C 1.25 4.60 2.57; C -0.14 4.75 2.33; C -0.43 6.13 2.28; C 0.78 6.83 2.53; C -5.55 8.10 4.03; C -4.27 8.79 3.63; C -3.01 8.16 3.45; C -2.01 9.15 3.33; C -2.64 10.42 3.41; C -4.03 10.19 3.58; C 6.21 4.53 3.84; C 5.82 3.12 3.52; C 4.51 2.57 3.45; C 4.61 1.16 3.36; C 5.99 0.82 3.33; C 6.73 2.03 3.42; C 4.39 10.63 3.16; C 3.07 11.15 2.70; C 2.73 12.52 2.49; C 1.31 12.61 2.34; C 0.78 11.29 2.41; C 1.87 10.40 2.62; C 7.94 10.69 3.02; C 8.05 12.11 2.59; C 9.27 12.77 2.27; C 9.04 14.17 2.23; C 7.67 14.39 2.51; C 7.06 13.13 2.71"}}, {"copies": 7, "per_nm²": 3.4, "mean_of_all_copies_eV": {"rev-vdW-DF2": 5.44, "r²SCAN+rVV10": 6.27, "optB88-vdW": 5.33, "RPBE": 7.46}, "in_rev-vdW-DF2": {"copies_by_their_bonds": {"C to 1 Sc (×5)": 6, "C to 1 Al and 1 Sc; C to 1 Sc (×4)": 1}, "bonds_to_the_slab_Å": {"C–Al": "2.50", "C–Sc": "2.44 to 2.74"}, "to_the_nearest_other_copy_Å": "3.25 to 3.29", "mean_bader_charge_e": -0.7, "work_function_eV": 3.5, "largest_move_of_a_slab_atom_Å": 1.51, "structure_Å": "C 5.67 0.10 3.93; C 5.71 1.33 3.07; C 6.87 2.06 2.69; C 6.48 3.37 2.32; C 5.07 3.45 2.43; C 4.60 2.19 2.86; C -1.80 9.24 3.88; C -2.95 9.35 2.92; C -3.75 8.27 2.48; C -5.00 8.79 2.00; C -4.92 10.22 2.09; C -3.64 10.55 2.62; C 1.83 3.85 3.37; C 1.18 5.05 2.77; C 1.74 6.35 2.67; C 0.71 7.25 2.29; C -0.49 6.50 2.12; C -0.18 5.14 2.41; C 3.62 11.86 4.03; C 2.50 11.74 3.05; C 1.72 12.81 2.55; C 0.49 12.28 2.04; C 0.54 10.86 2.20; C 1.79 10.54 2.78; C 8.16 8.82 4.48; C 6.98 8.26 3.74; C 5.88 9.04 3.30; C 4.79 8.18 3.01; C 5.22 6.85 3.23; C 6.57 6.89 3.65; C 1.89 -0.09 3.41; C 0.55 -0.10 2.75; C -0.21 -1.25 2.40; C -1.53 -0.84 2.05; C -1.57 0.58 2.14; C -0.29 1.03 2.54; C 9.79 5.89 4.09; C 10.58 4.68 3.70; C 11.98 4.63 3.52; C 12.36 3.28 3.35; C 11.19 2.49 3.41; C 10.09 3.36 3.61"}}, {"copies": 8, "per_nm²": 3.9, "mean_of_all_copies_eV": {"rev-vdW-DF2": 5.8, "r²SCAN+rVV10": 6.63, "optB88-vdW": 5.67, "RPBE": 7.82}, "in_rev-vdW-DF2": {"copies_by_their_bonds": {"C to 1 Sc (×5)": 5, "C to 1 Al and 1 Sc": 1, "C to 1 Sc (×2); H to 1 Sc": 1, "C to 1 Al and 1 Sc; H to 1 Sc": 1}, "bonds_to_the_slab_Å": {"C–Al": "2.15 to 2.22", "C–Sc": "2.39 to 2.80", "H–Sc": "2.22 to 2.25"}, "to_the_nearest_other_copy_Å": "2.92 to 3.30", "mean_bader_charge_e": -0.69, "work_function_eV": 3.75, "largest_move_of_a_slab_atom_Å": 1.39, "structure_Å": "C 1.20 9.61 5.27; C 0.91 10.39 4.03; C 0.22 9.97 2.91; C 0.11 11.06 1.94; C 0.82 12.17 2.57; C 1.28 11.76 3.81; C 8.77 5.99 5.30; C 7.94 6.63 4.23; C 7.91 8.01 3.90; C 7.06 8.22 2.81; C 6.55 6.93 2.42; C 7.09 5.97 3.33; C 1.82 1.46 4.45; C 0.74 0.72 3.72; C -0.55 1.21 3.42; C -1.40 0.10 3.16; C -0.62 -1.08 3.24; C 0.71 -0.69 3.56; C 10.58 1.65 3.37; C 10.61 3.01 2.75; C 11.78 3.80 2.68; C 11.44 5.13 2.31; C 10.02 5.17 2.15; C 9.52 3.86 2.39; C 3.00 5.39 3.44; C 1.68 5.52 2.75; C 1.00 6.74 2.52; C -0.35 6.46 2.16; C -0.49 5.04 2.09; C 0.77 4.47 2.44; C 7.15 1.81 3.60; C 5.88 1.81 2.82; C 5.07 2.94 2.54; C 3.81 2.49 2.05; C 3.86 1.06 1.99; C 5.16 0.66 2.44; C 4.73 8.13 5.09; C 4.31 9.04 3.98; C 4.46 10.48 4.02; C 3.95 11.02 2.87; C 3.43 9.95 2.01; C 3.70 8.72 2.80; C -2.26 7.87 4.45; C -3.08 8.84 3.64; C -4.41 8.60 3.21; C -5.01 9.84 2.88; C -4.03 10.85 3.06; C -2.84 10.23 3.51"}}], "denser_layers": "With 9 copies PET-MAD's relaxations left no such layer: two copies came within bonding distance (38 starts); a copy rose out of contact with the slab (26 starts). DFT didn't try that count. So the last row is where the search ended, and a real layer may saturate before or after it.", "whether_the_methods_agree_on_further_copies": {"margin_eV": 0.05, "on_each_member's_sign": {"agree": 4, "disagree": 0}, "on_each_pair's_order": {"agree": 5, "disagree": 0, "too_close_to_tell": 1}}, "doubts": ["Some of these results are doubtful; see the notes after them."], "notes_on_the_results": {"doubts": ["With 5, 6, 7, 8 in the cell, atoms of the slab move by up to 1.5 Å, which the listed structures don't show. So those energies include a lifting of atoms or a rebuilding of the face, which wasn't searched for itself. They can lie several eV a cell above the lowest, so no further copy's energy is listed between such a row and the next."]}, "run_times": ["a search for a fragment's layers with the learned potential PET-MAD (229 atoms): 9,139 s on 16 vCPUs (AMD EPYC).", "anneals by molecular dynamics, and relaxations with a learned potential, and not DFT, 8 runs (125 to 216 atoms): 35 to 100 s each on one shared H100.", "relaxations with a learned potential, and not DFT, 8 runs (125 to 216 atoms): 1 to 4 s each on one shared H100.", "rev-vdW-DF2 relaxation of a slab in our DFT code, 35 runs (112 to 216 atoms): 53 to 882 s each on 16 vCPUs (AMD EPYC, Intel Xeon).", "rev-vdW-DF2 single point on a slab in our DFT code, with a search for lower electronic states, 10 runs (112 to 216 atoms): 47 to 405 s each on 16 vCPUs (AMD EPYC).", "r²SCAN+rVV10 single point on a slab in our DFT code, with a search for lower electronic states, 9 runs (112 to 216 atoms): 153 to 227 s each on 16 vCPUs (AMD EPYC).", "optB88-vdW single point on a slab in our DFT code, with a search for lower electronic states, 9 runs (112 to 216 atoms): 37 to 96 s each on 16 vCPUs (AMD EPYC).", "RPBE single point on a slab in our DFT code, with a search for lower electronic states, 9 runs (112 to 216 atoms): 37 to 62 s each on 16 vCPUs (AMD EPYC)."]}